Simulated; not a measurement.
{"formula": "Cs2PdNp3O12", "space_group": "R-3m", "property": "band gap", "method": {"name": "HSE06, without phonons or spin–orbit coupling", "program": "dft", "known_error": "We have no test on such magnets, and in our tests on four magnetic dioxides of actinides HSE06 missed the measured gap by 0.3 eV on average."}, "notes": ["Whether the gap is direct is judged in the zone of the magnetic cell, which is twice as large as the crystal's primitive cell and folds its bands.", "Spin–orbit coupling, which is left out, splits a partly filled f shell, and may change this gap markedly.", "The remaining notes are on the crystal's structure and ground state.", "A partly filled 5f shell has several states in r²SCAN, and a calculation can end in one that is up to 0.1 eV per atom above the lowest, with another gap and another ranking of the magnetic orders.", "The ground state's moments on neptunium are the spins alone, without the orbital moments that spin–orbit coupling brings. The real moments on neptunium, and their order, may be quite different, or they may vanish.", "r²SCAN puts the filled 5f levels of neptunium too high and the empty ones too low, so the real gap may be much wider than r²SCAN's, as it was by 1.5 to 2 eV in our tests of three dioxides.", "r²SCAN can choose the wrong magnetic order, or give one to a crystal that really has none."], "caution": "The crystal's structure or ground state is in some doubt; see the notes after the results.", "values": {"band_gap_eV": 2.65, "gap_type": "direct", "least_direct_gap_eV": 2.65, "band_gap_with_spin_orbit_eV": null}, "structure": {"cell": {"a": 7.802, "c": 17.824}, "sites": [["Cs", "6c", 0, 0, 0.3718], ["Pd", "3a", 0, 0, 0], ["Np", "9d", 0.5, 0, 0.5], ["O", "18h", 0.1271, 0.8729, 0.1946], ["O", "18h", 0.122, 0.878, 0.9389]], "relaxed_in": "r²SCAN", "starting_structure": "a calculated one from the Alexandria database"}, "ground_state": {"method": "r²SCAN", "program": "dft", "energy_above_hull_meV_per_atom": 0, "band_gap_eV": 1.22, "band_gap_with_spin_orbit_eV": 1.11, "magnetic_order": "antiferromagnetic", "kind_of_order_is_decided_in_this_method": false}, "notes_on_the_results": {"notes": ["HSE06 with spin–orbit coupling isn't set up here for magnets. The change that the coupling makes in r²SCAN would leave a gap of 2.54 eV, but what it does to this partly filled shell there needn't hold in HSE06.", "The remaining notes are on the crystal's structure and ground state.", "The magnetic order is undecided, since the lowest states are too close to rank with confidence.", "The gap depends on the order: in r²SCAN and on the same k-points, another state, with a net moment of 1.0 μB per formula unit, has a gap that is 0.14 eV narrower.", "The ground state's band edges weren't searched for again with spin–orbit coupling, so its gap with that may be too wide."]}, "run_times": {"this_property": ["HSE06 single point with band energies, 2 runs (36 atoms, 16 k-points, bands at 3 k-points, spin-polarised): 10 to 20 min each on 32 vCPUs (Intel Xeon).", "PBEsol+U single point, 2 runs (36 atoms, 4 k-points, spin-polarised): 62 to 64 s each on 4 vCPUs (Intel Xeon).", "PBEsol+U search for the lowest filling of the orbitals (36 atoms, 4 k-points, spin-polarised, light settings): 61 s on 4 vCPUs (Intel Xeon).", "Together these used 16 vCPU-hours."]}}